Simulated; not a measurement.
{"series": "Ions by the loss of Cl from ZrCl2(NMe2)ₙ, in the gas", "what_changes": "the number of NMe2 ligands, n", "about": "These values are gathered from the members' own records, and the series may have further members that aren't given here. A pair of members is compared in the methods that have both. The methods disagree on it if two put it in opposite orders, each by more than any stated margin, and it's otherwise too close to tell if one is within that margin. Signs are counted likewise. A percentage is null where the mean size is within the margin. Agreement between methods doesn't show that they're right.", "quantities": [{"quantity": "the threshold at 0 K of dissociative attachment, with the electron on what is lost, in eV", "methods_and_checks": ["A threshold is the least energy that an electron has to bring for the parts at rest, with no barrier or resonance calculated, and a negative one means that the step gives out energy. Single points in PySCF, in a triple-zeta basis with diffuse functions (quadruple zeta for CCSD(T)), on ωB97X-D3(BJ) structures, with a shared spin–orbit shift and, unless the value is vertical, zero-point energy. A member may never have been made. Each ion has the lowest form that any start reached. Other isomers weren't searched for, and may lie lower. Thresholds of attachment aren't checked against measurements."], "members": [{"member": "e⁻ + ZrCl2 → ZrCl + Cl⁻", "note": "The doublet of ZrCl lies too close to its quartet to be sure of its spin.", "ωB97M-V": 1.77, "PBE0-D3(BJ)": 1.74, "r²SCAN-D4": 1.72, "B2GP-PLYP-D3(BJ)": 1.94, "CCSD(T)": 1.92}, {"member": "e⁻ + ZrCl2(NMe2) → ZrCl(NMe2) + Cl⁻", "note": "The methods disagree on the spin of ZrCl(NMe2): the singlet is lower in ωB97M-V, by up to 0.02 eV. The relaxed ZrCl(NMe2) is taken as the triplet in every method.", "ωB97M-V": 1.9, "PBE0-D3(BJ)": 1.85, "r²SCAN-D4": 1.85, "B2GP-PLYP-D3(BJ)": 1.98, "CCSD(T)": 1.97}, {"member": "e⁻ + ZrCl2(NMe2)2 → ZrCl(NMe2)2 + Cl⁻", "ωB97M-V": 1.65, "PBE0-D3(BJ)": 1.63, "r²SCAN-D4": 1.63, "B2GP-PLYP-D3(BJ)": 1.77}], "agreement": {"margin": 0.05, "all methods": {"on_each_member's_sign": {"agree": 3, "disagree": 0}, "on_each_pair's_order": {"agree": 2, "disagree": 0, "too_close_to_tell": 1}}, "PBE0-D3(BJ) against ωB97M-V": {"on_each_member's_sign": {"agree": 3, "disagree": 0}, "on_each_pair's_order": {"agree": 3, "disagree": 0}, "mean_difference": -0.0333, "mean_absolute_difference_as_percent_of_the_mean_size": 1.9, "mean_absolute_difference_in_changes_between_members_as_percent_of_their_mean_size": 12.0}, "r²SCAN-D4 against ωB97M-V": {"on_each_member's_sign": {"agree": 3, "disagree": 0}, "on_each_pair's_order": {"agree": 3, "disagree": 0}, "mean_difference": -0.04, "mean_absolute_difference_as_percent_of_the_mean_size": 2.3, "mean_absolute_difference_in_changes_between_members_as_percent_of_their_mean_size": 12.0}, "B2GP-PLYP-D3(BJ) against ωB97M-V": {"on_each_member's_sign": {"agree": 3, "disagree": 0}, "on_each_pair's_order": {"agree": 2, "disagree": 0, "too_close_to_tell": 1}, "mean_difference": 0.123, "mean_absolute_difference_as_percent_of_the_mean_size": 7.0, "mean_absolute_difference_in_changes_between_members_as_percent_of_their_mean_size": 36.0}, "CCSD(T) against ωB97M-V": {"on_each_member's_sign": {"agree": 2, "disagree": 0}, "on_each_pair's_order": {"agree": 0, "disagree": 0, "too_close_to_tell": 1}, "mean_difference": 0.11, "mean_absolute_difference_as_percent_of_the_mean_size": 6.0, "mean_absolute_difference_in_changes_between_members_as_percent_of_their_mean_size": 61.5}}}, {"quantity": "the threshold at 0 K of dissociative ionisation, in eV", "methods_and_checks": ["A threshold is the least energy that an electron has to bring for the parts at rest, with no barrier or resonance calculated, and a negative one means that the step gives out energy. Single points in PySCF, in a triple-zeta basis with diffuse functions (quadruple zeta for CCSD(T)), on ωB97X-D3(BJ) structures, with a shared spin–orbit shift and, unless the value is vertical, zero-point energy. A member may never have been made. Each ion has the lowest form that any start reached. Other isomers weren't searched for, and may lie lower. The check that follows covers only the members that are marked as within it. On 16 measured thresholds of dissociative ionisation (of halomethanes, three hydrides and three carbonyls), ωB97M-V is off by a mean of 0.25 eV (2.1%), which passes the limit of 3% that was set beforehand, as do its trends."], "members": [{"member": "e⁻ + ZrCl2 → ZrCl⁺ + Cl + 2 e⁻", "ωB97M-V": 11.88, "PBE0-D3(BJ)": 11.89, "r²SCAN-D4": 11.95, "B2GP-PLYP-D3(BJ)": 11.9, "CCSD(T)": 11.92}, {"member": "e⁻ + ZrCl2(NMe2) → ZrCl(NMe2)⁺ + Cl + 2 e⁻", "ωB97M-V": 11.62, "PBE0-D3(BJ)": 11.56, "r²SCAN-D4": 11.58, "B2GP-PLYP-D3(BJ)": 11.61, "CCSD(T)": 11.64}, {"member": "e⁻ + ZrCl2(NMe2)2 → ZrCl(NMe2)2⁺ + Cl + 2 e⁻", "ωB97M-V": 11.17, "PBE0-D3(BJ)": 11.06, "r²SCAN-D4": 11.14, "B2GP-PLYP-D3(BJ)": 11.14}], "agreement": {"margin": 0.05, "all methods": {"on_each_member's_sign": {"agree": 3, "disagree": 0}, "on_each_pair's_order": {"agree": 3, "disagree": 0}}, "PBE0-D3(BJ) against ωB97M-V": {"on_each_member's_sign": {"agree": 3, "disagree": 0}, "on_each_pair's_order": {"agree": 3, "disagree": 0}, "mean_difference": -0.0533, "mean_absolute_difference_as_percent_of_the_mean_size": 0.5, "mean_absolute_difference_in_changes_between_members_as_percent_of_their_mean_size": 16.9}, "r²SCAN-D4 against ωB97M-V": {"on_each_member's_sign": {"agree": 3, "disagree": 0}, "on_each_pair's_order": {"agree": 3, "disagree": 0}, "mean_difference": 0.0, "mean_absolute_difference_as_percent_of_the_mean_size": 0.4, "mean_absolute_difference_in_changes_between_members_as_percent_of_their_mean_size": 15.5}, "B2GP-PLYP-D3(BJ) against ωB97M-V": {"on_each_member's_sign": {"agree": 3, "disagree": 0}, "on_each_pair's_order": {"agree": 3, "disagree": 0}, "mean_difference": -0.00667, "mean_absolute_difference_as_percent_of_the_mean_size": 0.2, "mean_absolute_difference_in_changes_between_members_as_percent_of_their_mean_size": 7.0}, "CCSD(T) against ωB97M-V": {"on_each_member's_sign": {"agree": 2, "disagree": 0}, "on_each_pair's_order": {"agree": 1, "disagree": 0}, "mean_difference": 0.03, "mean_absolute_difference_as_percent_of_the_mean_size": 0.3, "mean_absolute_difference_in_changes_between_members_as_percent_of_their_mean_size": 7.7}}}, {"quantity": "the threshold at 0 K of dissociative attachment, with the electron on what remains, in eV", "methods_and_checks": ["A threshold is the least energy that an electron has to bring for the parts at rest, with no barrier or resonance calculated, and a negative one means that the step gives out energy. Single points in PySCF, in a triple-zeta basis with diffuse functions (quadruple zeta for CCSD(T)), on ωB97X-D3(BJ) structures, with a shared spin–orbit shift and, unless the value is vertical, zero-point energy. A member may never have been made. Each ion has the lowest form that any start reached. Other isomers weren't searched for, and may lie lower. Thresholds of attachment aren't checked against measurements."], "members": [{"member": "e⁻ + ZrCl2 → ZrCl⁻ + Cl", "note": "In the reference determinant of B2GP-PLYP-D3(BJ), ZrCl⁻ is a mixture of spins (⟨S²⟩ is 2.22, against 2.00 for a pure triplet), which makes B2GP-PLYP-D3(BJ) less sure.", "ωB97M-V": 4.23, "PBE0-D3(BJ)": 4.32, "r²SCAN-D4": 4.39, "B2GP-PLYP-D3(BJ)": 4.37, "CCSD(T)": 4.15}, {"member": "e⁻ + ZrCl2(NMe2) → ZrCl(NMe2)⁻ + Cl", "ωB97M-V": 4.57, "PBE0-D3(BJ)": 4.67, "r²SCAN-D4": 4.72, "B2GP-PLYP-D3(BJ)": 4.65, "CCSD(T)": 4.49}, {"member": "e⁻ + ZrCl2(NMe2)2 → ZrCl(NMe2)2⁻ + Cl", "ωB97M-V": 4.83, "PBE0-D3(BJ)": 4.87, "r²SCAN-D4": 4.94, "B2GP-PLYP-D3(BJ)": 4.87}], "agreement": {"margin": 0.05, "all methods": {"on_each_member's_sign": {"agree": 3, "disagree": 0}, "on_each_pair's_order": {"agree": 3, "disagree": 0}}, "PBE0-D3(BJ) against ωB97M-V": {"on_each_member's_sign": {"agree": 3, "disagree": 0}, "on_each_pair's_order": {"agree": 3, "disagree": 0}, "mean_difference": 0.0767, "mean_absolute_difference_as_percent_of_the_mean_size": 1.7, "mean_absolute_difference_in_changes_between_members_as_percent_of_their_mean_size": 10.0}, "r²SCAN-D4 against ωB97M-V": {"on_each_member's_sign": {"agree": 3, "disagree": 0}, "on_each_pair's_order": {"agree": 3, "disagree": 0}, "mean_difference": 0.14, "mean_absolute_difference_as_percent_of_the_mean_size": 3.1, "mean_absolute_difference_in_changes_between_members_as_percent_of_their_mean_size": 8.3}, "B2GP-PLYP-D3(BJ) against ωB97M-V": {"on_each_member's_sign": {"agree": 3, "disagree": 0}, "on_each_pair's_order": {"agree": 3, "disagree": 0}, "mean_difference": 0.0867, "mean_absolute_difference_as_percent_of_the_mean_size": 1.9, "mean_absolute_difference_in_changes_between_members_as_percent_of_their_mean_size": 16.7}, "CCSD(T) against ωB97M-V": {"on_each_member's_sign": {"agree": 2, "disagree": 0}, "on_each_pair's_order": {"agree": 1, "disagree": 0}, "mean_difference": -0.08, "mean_absolute_difference_as_percent_of_the_mean_size": 1.8, "mean_absolute_difference_in_changes_between_members_as_percent_of_their_mean_size": 0.0}}}]}